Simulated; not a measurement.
{"formula": "Ag2HgSiTeSe3", "space_group": "Cm", "property": "Seebeck coefficient against doping and temperature", "of": {"carriers": "electrons"}, "method": {"name": "Boltzmann equation at a constant relaxation time, on HSE06's bands with spin–orbit coupling, as our own script fitted them to its levels and r²SCAN's", "program": "The DFT code and BoltzTraP2 26.3.1", "known_error": "In our tests on 16 doped crystals with gaps under 1 eV in r²SCAN, it missed 66 measured coefficients by 20 μV/K in the median, and nine in ten by under 70."}, "notes": ["BoltzTraP2 interpolated the bands from 441 k-points that symmetry leaves distinct, and misses further points near the edges by about 1 meV.", "Each mass is that of one parabolic band with as many electrons and the same conductivity or Seebeck coefficient. Those are of the electrons alone, and count the undoped crystal's own among them.", "The values without an axis are for grains of all orientations side by side. In so low a symmetry the axes are the conductivity's principal ones, which are found anew at each doping and temperature.", "While one sign of carrier conducts, the coefficient depends on how the relaxation time changes with energy, and not on its length. The second set of values has scattering in proportion to the density of states, which in doped crystals missed measurements by more, nearly always falling short, and sometimes had the wrong sign.", "Doping only moves the Fermi level in the static crystal's bands, which is crude at 10²¹ per cm³. Phonon drag and polarons are left out, and whether the crystal can be so doped or so heated isn't calculated.", "The remaining notes are on the crystal's structure and ground state.", "r²SCAN+rVV10 puts Cu's and Ag's filled d levels too high, so such a compound's gap is typically 0.6 to 1.1 eV too narrow, and can close."], "caution": "Some of these results are doubtful; see the notes after them.", "structure": {"cell": {"a": 8.509, "b": 8.251, "c": 7.282, "beta": 124.3}, "sites": [["Ag", "4b", 0, 0.2202, 0], ["Hg", "2a", 0.4348, 0, 0.4897], ["Si", "2a", 0.9454, 0, 0.4789], ["Te", "2a", 0.3035, 0, 0.7594], ["Se", "2a", 0.828, 0, 0.6915], ["Se", "4b", 0.3619, 0.2784, 0.2511]], "relaxed_in": "r²SCAN+rVV10", "starting_structure": "a calculated one from the Open Quantum Materials Database"}, "values": {"net_doping_per_cm3": [1e+18, 1e+19, 1e+20, 1e+21], "seebeck_coefficient_microvolt_per_K": {"300 K": [-241, -86, -37, null], "600 K": [-333, -155, -76, null], "900 K": [-375, -217, -116, null]}, "seebeck_coefficient_with_scattering_by_density_of_states_microvolt_per_K": {"300 K": [-192, -49, 19, null], "600 K": [-273, -97, 13, null], "900 K": [-318, -138, -3, null]}, "seebeck_coefficient_by_axis_microvolt_per_K": {"best conducting": {"300 K": [-242, -87, -42, null], "600 K": [-335, -157, -85, null], "900 K": [-365, -223, -126, null]}, "second": {"300 K": [-239, -88, -38, null], "600 K": [-335, -158, -78, null], "900 K": [-389, -222, -121, null]}, "third": {"300 K": [-241, -83, -28, null], "600 K": [-328, -148, -59, null], "900 K": [-375, -203, -90, null]}}, "conductivity_over_relaxation_time_1e18_per_ohm_m_s": {"300 K": [0.19, 1.8, 11, null], "600 K": [0.17, 1.6, 11, null], "900 K": [0.17, 1.5, 11, null]}, "conductivity_over_relaxation_time_by_axis_1e18_per_ohm_m_s": {"best conducting": {"300 K": [0.22, 2.1, 14, null], "600 K": [0.21, 1.9, 14, null], "900 K": [0.21, 1.8, 14, null]}, "second": {"300 K": [0.18, 1.7, 12, null], "600 K": [0.17, 1.6, 11, null], "900 K": [0.16, 1.4, 11, null]}, "third": {"300 K": [0.17, 1.5, 8.2, null], "600 K": [0.15, 1.4, 7.9, null], "900 K": [0.14, 1.2, 7.3, null]}}, "undoped_seebeck_coefficient_microvolt_per_K": {"600 K": -424, "900 K": -287}, "undoped_seebeck_coefficient_with_scattering_by_density_of_states_microvolt_per_K": {"600 K": -653, "900 K": -423}, "undoped_seebeck_coefficient_by_axis_microvolt_per_K": {"best conducting": {"600 K": -238, "900 K": -157}, "second": {"600 K": -542, "900 K": -382}, "third": {"600 K": -618, "900 K": -411}}, "undoped_conductivity_over_relaxation_time_1e18_per_ohm_m_s": {"600 K": 0.0023, "900 K": 0.056}, "undoped_conductivity_over_relaxation_time_by_axis_1e18_per_ohm_m_s": {"best conducting": {"600 K": 0.0031, "900 K": 0.076}, "second": {"600 K": 0.002, "900 K": 0.049}, "third": {"600 K": 0.0018, "900 K": 0.042}}, "undoped_carriers_of_each_sign_per_cm3": {"600 K": 1.1e+16, "900 K": 3e+17}, "fermi_level_above_the_conduction_band_bottom_eV": {"300 K": [0.0, 0.11, 0.4, null], "600 K": [-0.07, 0.09, 0.38, null], "900 K": [-0.15, 0.04, 0.35, null]}, "conductivity_mass_in_electron_masses": {"300 K": [0.15, 0.16, 0.25, null], "600 K": [0.16, 0.17, 0.25, null], "900 K": [0.18, 0.19, 0.26, null]}, "seebeck_mass_in_electron_masses": {"300 K": [0.14, 0.14, 0.27, null], "600 K": [0.14, 0.15, 0.28, null], "900 K": [0.16, 0.17, 0.31, null]}, "highest_power_factor_over_relaxation_time_1e10_W_per_m_K2_s": {"300 K": 2.7, "600 K": 10, "900 K": 22}, "doping_at_that_power_factor_per_cm3": {"300 K": 2e+20, "600 K": 2e+20, "900 K": 3e+20}, "seebeck_coefficient_at_that_power_factor_microvolt_per_K": {"300 K": -38, "600 K": -73, "900 K": -99}, "with_a_coefficient_of_at_least_100_microvolt_per_K": {"highest_power_factor_over_relaxation_time_1e10_W_per_m_K2_s": {"300 K": 1.4, "600 K": 4.0, "900 K": 22}, "doping_at_that_power_factor_per_cm3": {"300 K": 4e+18, "600 K": 3e+19, "900 K": 2e+20}, "seebeck_coefficient_at_that_power_factor_microvolt_per_K": {"300 K": -136, "600 K": -101, "900 K": -100}}, "gap_of_these_bands_eV": 0.81}, "ground_state": {"method": "r²SCAN+rVV10", "program": "dft", "energy_above_hull_meV_per_atom": 51, "magnetic_order": "none"}, "notes_on_the_results": {"notes": ["The bands are r²SCAN's, corrected by a fit to HSE06's own levels at 39 k-points. Near the edges the fit misses a point that is left out of it by about 4 meV, on average.", "The bands have a gap of 0.81 eV, against a gap of 0.32 eV in r²SCAN with spin–orbit coupling. HSE06 was made self-consistent on a thin k-mesh, which can widen a narrow gap by about 0.05 eV.", "Within 0.3 eV of their bottom, the conduction bands have minima at Γ (one valley).", "The undoped crystal's own electrons and holes change the coefficient by 10 μV/K or more up to 10¹⁸ per cm³ at 900 K, and the second set's often at heavier doping and lower temperature too. Those values hang on the gap, and on giving electrons and holes the same relaxation time.", "The undoped values hang on the gap, and the coefficient above all on the assumption that electrons and holes have the same relaxation time. At 600 K they hold only for a perfect crystal, since a real one's defects can outnumber so few carriers. At 300 K the gap is too wide for the sums to give them.", "A null Seebeck coefficient at one doping is where the Fermi level would lie over 0.5 eV beyond the gap, which wasn't calculated.", "The highest power factor is sought among the dopings of 10¹⁷ to 10²¹ per cm³ that give the coefficient the carriers' own sign, and leave the Fermi level within 0.5 eV of the gap. At 300, 600 and 900 K it is still rising at one of those limits. At 300, 600 and 900 K its coefficient is under 100 μV/K in size, so the carriers' own conduction of heat would leave a poor thermoelectric.", "The remaining notes are on the crystal's structure and ground state.", "The crystal's relaxation moved far from the starting structure."]}, "run_times": {"this_property": ["r²SCAN single point, 2 runs (8 atoms): 6 s (45 k-points) and 19 s (180 k-points) on 4 vCPUs.", "r²SCAN single point with band energies (8 atoms, 120 k-points, bands at 195 k-points): 21 s on 16 vCPUs (AMD EPYC).", "r²SCAN single point with band energies (8 atoms, 120 k-points, bands at 15 k-points): 47 s on 4 vCPUs (Intel Xeon Platinum 8124M).", "r²SCAN+SOC single point with band energies, 9 runs (8 atoms, 100 k-points): from 15 s (bands at 8 k-points) to 54 s (bands at 96 k-points) on 16 vCPUs (AMD EPYC), summing to 4.6 min.", "Gaussian-process model of a hybrid's correction to the bands, 3 runs: 2 to 4 s each on 4 vCPUs (AMD EPYC), summing to 9 s.", "HSE06+SOC single point with band energies, 2 runs (8 atoms, 16 k-points, light settings): 2.3 min (bands at 13 k-points) and 2.7 min (bands at 18 k-points) on 16 vCPUs (AMD EPYC).", "BoltzTraP2, band interpolation and Boltzmann transport (8 atoms, 8 bands, 441 irreducible k-points): 30 s on 4 vCPUs (AMD EPYC).", "BoltzTraP2, band interpolation and search for valleys (8 atoms, 8 bands, 441 irreducible k-points): 26 s on 4 vCPUs (AMD EPYC).", "Together these used 2.8 vCPU-hours."]}}